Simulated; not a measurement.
{"formula": "CsRbOsO4", "space_group": "I-4", "property": "relaxed structure and formation energy", "method": {"name": "r²SCAN+rVV10", "program": "dft"}, "notes": ["A learned potential took the relaxation's first steps, and DFT finished it. No distortion of lower symmetry was looked for, except any that an order of spins or orbitals brings, so the crystal may be unstable against one.", "The values with spin–orbit coupling rest on a further run, with no atom moved. All the others leave it out.", "The hull is built from a list of measured and predicted phases of these elements, in the same method. Most of those were relaxed by a learned potential and then loosely by DFT, which in a few left the potential's cell as it was.", "In our tests the cohesive energies of 22 transition metals missed by 0.4 eV per atom on average, and a compound carries its elements' errors in proportion.", "The formation energy is relative to bcc Cs, bcc Rb, hcp Os and O₂ molecules.", "Our list of phases has no other structure of this formula, so none was compared.", "The gap in r²SCAN+rVV10 is typically 20 to 30% too narrow, by our tests."], "structure": {"cell": {"a": 6.656, "c": 8.174}, "sites": [["Cs", "2a", 0, 0, 0], ["Rb", "2b", 0, 0, 0.5], ["Os", "2c", 0, 0.5, 0.25], ["O", "8g", 0.1677, 0.3077, 0.3129]], "relaxed_in": "r²SCAN+rVV10", "before_relaxation": {"source": "a calculated one from the Alexandria database", "space_group": "I-4", "cell": {"a": 6.765, "c": 8.634}, "sites": [["Cs", "2a", 0, 0, 0], ["Rb", "2b", 0, 0, 0.5], ["Os", "2c", 0, 0.5, 0.25], ["O", "8g", 0.1645, 0.3079, 0.3145]]}}, "values": {"formation_energy_eV_per_atom": -1.484, "energy_above_hull_meV_per_atom": 97, "cohesive_energy_eV_per_atom": 4.57, "band_gap_eV": 1.81, "gap_is_direct": false, "least_direct_gap_eV": 1.98, "density_g_per_cm3": 4.33, "volume_Å3_per_atom": 25.87, "magnetic_order": "none", "formation_energy_with_spin_orbit_eV_per_atom": -1.487, "band_gap_with_spin_orbit_eV": 1.76, "least_direct_gap_with_spin_orbit_eV": 1.84, "dimensions_of_bonding": 3, "is_polar": false, "nearest_neighbours_Å": {"Os–O": 1.77, "Rb–O": 2.79, "Cs–O": 2.98}, "neighbours": {"Cs": "8 O (4 at 2.98 and 4 at 3.46 Å)", "Rb": "8 O (4 at 2.79 and 4 at 3.62 Å)", "Os": "4 O at 1.77 Å [OsO₄, with angles of 95 and 146°]", "O": "1 Os at 1.77 Å, 2 Rb at 2.79 and 3.62 Å and 2 Cs at 2.98 and 3.46 Å"}, "shortest_distances_of_other_pairs_Å": {"Cs–Os": 3.91, "Rb–Os": 3.91}, "lowest_mixture_of_other_formulas": [{"formula": "Cs2OsO4", "space_group": "Pnma", "share_of_atoms": 0.5, "formation_energy_eV_per_atom": -1.569, "structure_is_from": "our own calculations"}, {"formula": "Rb2OsO4", "space_group": "Cmc2_1", "share_of_atoms": 0.5, "formation_energy_eV_per_atom": -1.593, "structure_is_from": "our own calculations"}], "energy_above_that_mixture_meV_per_atom": 97}, "notes_on_the_results": {"notes": ["No moments survive from a start with parallel spins.", "The band gap is indirect, from the zone-boundary point k = (0.5, 0.5, 0.5) to the zone-boundary point k = (0, 0, 1). The least direct gap lies at a point near k = (0.05, 0.52, 0). Here k is in the reciprocal axes of the conventional cell."], "on_the_method": {"known_error": "On compounds with a large volume per atom in our tests, it missed measured formation enthalpies by 0.06 eV per atom and volumes by 1.7% on average. Its competing phases and elements may have used any of our builds. Put on one zero, their energies agreed within 0.13 meV per atom in nine of ten, but about one magnetic run in fifty ended in another state."}}, "run_times": {"relaxation_and_ground_state": ["The learned potential PET-MAD, first guess at the structure, which DFT may not use (7 atoms): 16 s on 4 vCPUs (AMD EPYC).", "r²SCAN+rVV10 single point, 3 runs (7 atoms): from 8 s (45 k-points) to 17 s (4×4×4 k-mesh, spin-polarised) on 4 vCPUs (Intel Xeon), summing to 38 s.", "r²SCAN+rVV10 relaxation (7 atoms, 4×4×4 k-mesh, 6 steps): 18 s on 4 vCPUs (Intel Xeon).", "r²SCAN+rVV10 single point with band energies, 2 runs (7 atoms, 4×4×4 k-mesh): 13 s (bands at 37 k-points) and 14 s (bands at 76 k-points) on 4 vCPUs (Intel Xeon).", "r²SCAN+rVV10+SOC single point with band energies (7 atoms, 45 k-points, bands at 12 k-points): 8 s on 16 vCPUs (Intel Xeon).", "Together these used 8.7 vCPU-minutes."]}}